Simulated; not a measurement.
{"formula": "TbB4", "space_group": "P4/mbm", "property": "the elastic constants, and the bulk, shear and Young's moduli", "method": {"name": "small strains, starting from the crystal as relaxed in r²SCAN+D4", "program": "our DFT code", "run_in": "r²SCAN+D4", "as_run": ["Our DFT code strained the relaxed crystal, in r²SCAN+D4."], "in_general": "The cell is strained slightly along each independent direction, its atoms are relaxed, and the elastic constants are read from the stresses, in the ground state's own method and magnetic order. The moduli are Hill's means for a dense polycrystal at 0 K. They say how a perfect crystal gives at first, and nothing of when it yields or breaks. Our DFT code, VASP or ABINIT gives the forces and stresses, and our own scripts fit the constants to them. Outside our DFT code they also relax the atoms, and they correct VASP's stress for its cutoff.", "caveats": ["Our PAW files hold the 4f electrons of Tb in the core, as those of a trivalent ion, so its 4f moments and levels are left out unless a method treats that shell by name."]}, "notes": ["Our DFT code strained the relaxed crystal, in r²SCAN+D4."], "structure": {"cell": {"a": 7.091, "c": 4.011}, "sites": [["Tb", "4g", 0.1822, 0.6822, 0], ["B", "4e", 0, 0, 0.2033], ["B", "4h", 0.4127, 0.9127, 0.5], ["B", "8j", 0.0387, 0.1757, 0.5]], "relaxed_in": "r²SCAN+D4", "starting_structure": "a measured one from the Crystallography Open Database"}, "values": {"bulk_modulus_in_GPa": 189, "shear_modulus_in_GPa": 157, "Young's_modulus_in_GPa": 369}, "notes_on_the_results": {"notes": ["Elastic constants in GPa (atoms relaxed under strains of about 2%, x along a and y in the plane of a and b): C₁₁ = 474, C₁₂ = 76.5, C₁₃ = 34.7, C₃₃ = 466, C₄₄ = 122, C₆₆ = 144.", "A polycrystal, by Hill's mean: bulk modulus 189 GPa, shear modulus 157 GPa, Young's modulus 369 GPa, Poisson's ratio 0.18.", "A scan of these strained cells with the program dftd4 found no sharp step in D4."]}, "run_times": {"this_calculation": ["Our DFT code, r²SCAN+D4 relaxation in a fixed cell for the elastic constants, 5 runs (20 atoms, 1,700 k-points): from 2.1 min (4 steps) to 6.3 min (5 steps) on 16 vCPUs (Intel Xeon), summing to 21 min.", "dftd4, D4 dispersion coefficients under strain (20 atoms): 1 s on 4 vCPUs (AMD EPYC).", "Together these used 5.7 vCPU-hours."]}}